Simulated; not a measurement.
{"formula": "Na2CaUCl8", "space_group": "P2/m", "property": "magnetic ground state among collinear orders", "method": {"name": "r²SCAN+U (U = 1 eV on uranium)", "program": "dft", "known_error": "On oxides and halides of Ce and uranium we have tested it on only two measured magnets, which are too few to give its error."}, "notes": ["The moments are spins alone, and a site's is that within a sphere whose radius is about 0.4 of its atom's shortest bond.", "The values with spin–orbit coupling rest on a further run, with no atom moved and the spins started along c. All the others leave it out. A small change in an actinide's spin doesn't show that the coupling matters little.", "The moments on uranium are the spins alone, without the orbital moment, which opposes the spin and is usually as large or larger. The real moments on uranium, and their order, may be quite different, or they may vanish.", "In our tests on UO₂, CeO₂ and CeF₃, the gap in r²SCAN+U was about 1 to 3 eV too narrow (against the measured gaps in Chen and Kaltsoyannis, J. Phys. Chem. C 126, 11426, 2022; Lukens et al., Chemical Science, 2023; and Itoh et al., Journal of Luminescence, 2009).", "With spin–orbit coupling a gap in r²SCAN+U is usually too narrow, so it needn't be nearer the real one than the gap without."], "caution": "Some of these results are doubtful; see the notes after them.", "values": {"magnetic_order": "ferromagnetic", "kind_of_order_is_decided_in_this_method": false, "net_moment_μB_per_formula_unit": 2.0, "magnetisation_T": 0.068, "site_moments_μB": {"U": 1.88}, "with_spin_orbit": {"sizes_of_spin_moments_μB": {"U": 1.76}, "net_spin_moment_μB_per_formula_unit": 1.89}, "without_it_on_the_same_k_points": {"sizes_of_spin_moments_μB": {"U": 1.88}, "net_spin_moment_μB_per_formula_unit": 2.0}, "list_of_orders": [{"order": "spins opposed in none of the U–U pairs at 6.32 Å, none at 6.53 Å and all at 8.32 Å", "energy_meV_per_magnetic_atom": -1.1}, {"order": "spins opposed in all of the U–U pairs at 6.32 Å, all at 6.53 Å and all at 8.32 Å", "energy_meV_per_magnetic_atom": -1.0}, {"order": "spins opposed in all of the U–U pairs at 6.32 Å, all at 6.53 Å and none at 8.32 Å", "energy_meV_per_magnetic_atom": -1.0}, {"order": "spins opposed in all of the U–U pairs at 6.32 Å, none at 6.53 Å and none at 8.32 Å", "energy_meV_per_magnetic_atom": -1.0}, {"order": "parallel spins", "energy_meV_per_magnetic_atom": 0}]}, "structure": {"cell": {"a": 6.322, "b": 8.321, "c": 6.528, "beta": 92.77}, "sites": [["Na", "2i", 0, 0.2343, 0], ["Ca", "1g", 0.5, 0, 0.5], ["U", "1h", 0.5, 0.5, 0.5], ["Cl", "2m", 0.2336, 0, 0.1793], ["Cl", "2n", 0.2339, 0.5, 0.1799], ["Cl", "4o", 0.2777, 0.2649, 0.6608]], "relaxed_in": "r²SCAN+U (U = 1 eV on uranium)", "starting_structure": "a calculated one from the Alexandria database"}, "ground_state": {"method": "r²SCAN+U", "program": "dft", "energy_above_hull_meV_per_atom": 32}, "notes_on_the_results": {"notes": ["By their coarse meshes of k-points, the list's energies can be several meV off.", "The magnetic order is undecided, since the lowest states are too close to rank with confidence. One of them has opposed spins and no net moment, and the values are for another.", "This is the lowest state found from nine collinear starts. The list's distances and energies, per U, are from rougher runs with fewer k-points, on the structure relaxed from parallel spins. With the full k-points, and relaxed only where that promised a gain, the best other state lies within 0.1 meV per U of it. In the rougher runs, an opposed order at −1.0 meV per U has a gap in r²SCAN+U that is 0.08 eV wider than parallel spins'. The list leaves out further states, from −1.0 up.", "The electrons with a U may settle in several states, and this is the lowest that a search found in this cell."]}}